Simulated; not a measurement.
{"formula": "Na3In3SnS8", "space_group": "R-3m", "property": "refractive index and optical absorption", "method": {"name": "r²SCAN by independent particles, moved to HSE06's gap, without excitons, local fields, phonons or spin–orbit coupling", "program": "dft", "known_error": "In our tests on 54 crystals with direct gaps over 1.2 eV, it missed the refractive index measured below the gap by 3% on average, while Abbe numbers were about a quarter too high, and absorption near the edge was often only half the measured."}, "notes": ["The onsets share the error of HSE06's gap. In our tests on 150 semiconductors to which it gave 1 to 4 eV, HSE06 missed the measured gap by 0.3 eV on average, and was up to about 1 eV too narrow in ionic ones.", "The remaining notes are on the crystal's structure and ground state.", "The gap in r²SCAN is typically 20 to 30% too narrow, by our tests."], "structure": {"cell": {"a": 7.568, "c": 20.202}, "sites": [["Na", "9d", 0.5, 0, 0.5], ["In", "9e", 0.5, 0, 0], ["Sn", "3a", 0, 0, 0], ["S", "6c", 0, 0, 0.261], ["S", "18h", 0.1627, 0.8373, 0.0719]], "relaxed_in": "r²SCAN", "starting_structure": "a calculated one from the Alexandria database"}, "values": {"refractive_index_at_long_wavelengths": 2.34, "electronic_permittivity": 5.46, "refractive_index_at_589_nm": 2.45, "refractive_index_at_589_nm_by_polarisation": {"across c": 2.5, "along c": 2.35}, "birefringence_at_long_wavelengths": 0.125, "birefringence_at_589_nm": 0.154, "abbe_number": null, "onset_of_direct_absorption_at_1_per_μm_eV": 3.22, "onset_above_band_gap_eV": 0.74, "onset_of_direct_absorption_at_10_per_μm_eV": 4.02, "direct_absorption_at_589_nm_per_μm": 0, "efficiency_of_an_ideal_solar_cell_0.5_μm_thick_by_direct_absorption_percent": 3.3}, "ground_state": {"method": "r²SCAN", "program": "dft", "energy_above_hull_meV_per_atom": 0, "magnetic_order": "none"}, "notes_on_the_results": {"notes": ["Every transition is moved up by 0.56 eV, which makes the least direct gap 2.62 eV, as in HSE06. The band gap in HSE06 is 2.47 eV, and without phonons nothing is absorbed between the two.", "The transition across r²SCAN's least direct gap, at Γ, is forbidden or nearly so: its Kane energy 2|p|²/m is under 0.01 eV. The first transition at that point whose mean Kane energy is 1 eV or more lies 1.01 eV higher.", "Direct absorption that is under 1 per μm, but can still matter in a thick piece, begins at the least direct gap of 2.62 eV.", "Some polarisation reaches 1 per μm at 3.18 eV, and at 3.36 eV all of them do, a spread of 0.17 eV. By axis, it is first reached at 3.18 eV across c and 3.36 eV along c.", "Up to 10 eV, the mean ε₂, smoothed by 0.1 eV, has peaks of 9.1 at 5.5 eV, 9.8 at 6.6 eV and 7.4 at 8.4 eV.", "The mean index rises by 0.0970 from 656 to 486 nm, for an Abbe number of 15.0, which doesn't count, since the crystal absorbs at or near those wavelengths.", "Sunlight (AM1.5G) offers 6.5 mA/cm² above the band gap of 2.47 eV, of which a film 500 nm thick on a mirror, with no reflection at its front, absorbs 1.7 by direct transitions. With only the radiative loss of a perfect absorber with that gap, a film's efficiency would be 3.3%."]}, "run_times": {"this_property": ["HSE06 single point with band energies (15 atoms, 3×3×3 k-mesh, bands at 4 k-points): 27 s on 16 vCPUs (Intel Xeon).", "r²SCAN single point with independent-particle optics (15 atoms, 4×4×4 k-mesh, 127 bands, k·p interpolation between the k-points): 1.9 min on 4 vCPUs (Intel Xeon).", "r²SCAN single point with independent-particle optics (15 atoms, 4×4×4 k-mesh, 1 k-point for the optics, 26 empty bands): 29 s on 4 vCPUs (Intel Xeon).", "Together these used 17 vCPU-minutes."]}}